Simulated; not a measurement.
{"formula": "MnAlSi", "space_group": "Pnma", "property": "elastic stiffness", "method": {"name": "r²SCAN, from the stresses under strains of about 1% with the atoms relaxed, at 0 K", "program": "dft", "known_error": "In our tests of r²SCAN on semiconductors and insulators without moments, the bulk modulus was typically 6% from the measured one (167 crystals), and the shear modulus 4%, mostly too high (57)."}, "notes": ["The constants are the independent ones, in Voigt's notation, with x along a and y in the plane of a and b.", "The first three moduli are a polycrystal's, as Hill's means of Reuss's and Voigt's bounds, and they give the sound speeds and the Debye temperature. The hydrostatic bulk modulus is a single crystal's, in the limit of zero pressure. The minimum conductivity is Cahill's estimate of what vibrations alone would carry in the same solid fully disordered, at high temperature, and isn't the crystal's.", "An elastically stable crystal can still have unstable vibrations.", "The remaining notes are on the crystal's structure and ground state.", "In an intermetallic compound, boride, carbide or silicide of a transition metal, the gap in r²SCAN can be too wide as well as too narrow."], "structure": {"cell": {"a": 6.014, "b": 3.022, "c": 7.819}, "sites": [["Mn", "4c", 0.1238, 0.25, 0.2446], ["Al", "4c", 0.1275, 0.25, 0.5877], ["Si", "4c", 0.1246, 0.25, 0.9047]], "relaxed_in": "r²SCAN", "starting_structure": "a calculated one from the Open Quantum Materials Database"}, "values": {"bulk_modulus_GPa": 191, "shear_modulus_GPa": 155, "young_modulus_GPa": 365, "poisson_ratio": 0.18, "elastically_stable": true, "elastic_constants_GPa": {"C11": 326, "C12": 111, "C13": 123, "C22": 328, "C23": 126, "C33": 347, "C44": 212, "C55": 208, "C66": 176}, "density_g_per_cm3": 5.14, "hydrostatic_bulk_modulus_GPa": 191, "bulk_modulus_bounds_GPa": [191, 191], "shear_modulus_bounds_GPa": [147, 162], "universal_anisotropy_index": 0.5, "bulk_over_shear_modulus": 1.23, "young_moduli_along_x_y_z_GPa": [267, 266, 276], "linear_compressibilities_along_x_y_z_per_TPa": [1.86, 1.82, 1.56], "longitudinal_sound_speed_km_per_s": 8.79, "transverse_sound_speed_km_per_s": 5.48, "mean_sound_speed_km_per_s": 6.04, "debye_temperature_K": 789, "minimum_lattice_thermal_conductivity_W_per_m_K": 2.1}, "ground_state": {"method": "r²SCAN", "program": "dft", "energy_above_hull_meV_per_atom": 62, "magnetic_order": "none"}, "notes_on_the_results": {"notes": ["The remaining notes are on the crystal's structure and ground state.", "The crystal lies 62 meV per atom above another structure of this formula, one from our own calculations in space group P4/nmm."]}, "run_times": {"this_property": ["r²SCAN relaxation in a fixed cell for the elastic constants, 6 runs (12 atoms, 360 k-points, 4 steps): 19 to 25 s each on 16 vCPUs (AMD EPYC), summing to 2.2 min."]}}